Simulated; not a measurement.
{"formula": "LaScO3", "space_group": "I4/mcm", "property": "refractive index and optical absorption", "method": {"name": "r²SCAN by independent particles, moved to HSE06's gap, without excitons, local fields, phonons or spin–orbit coupling", "program": "dft", "known_error": "In our tests on 54 crystals with direct gaps over 1.2 eV, it missed the refractive index measured below the gap by 3% on average, while Abbe numbers were about a quarter too high, and absorption near the edge was often only half the measured."}, "notes": ["r²SCAN misplaces the f levels of La, so the transitions from or to them are unreliable.", "The remaining notes are on the crystal's structure and ground state.", "The gap in r²SCAN is typically 20 to 30% too narrow, by our tests."], "values": {"refractive_index_at_long_wavelengths": 2.1, "electronic_permittivity": 4.42, "refractive_index_at_589_nm": 2.15, "refractive_index_at_589_nm_by_polarisation": {"across c": 2.11, "along c": 2.23}, "birefringence_at_long_wavelengths": 0.111, "birefringence_at_589_nm": 0.119, "abbe_number": 35, "onset_of_direct_absorption_at_1_per_μm_eV": 5.51, "onset_above_band_gap_eV": 0.82, "onset_of_direct_absorption_at_10_per_μm_eV": 5.76, "direct_absorption_at_589_nm_per_μm": 0, "efficiency_of_an_ideal_solar_cell_0.5_μm_thick_by_direct_absorption_percent": 0.0}, "measured": ["Measured on LaScO3 (Pnma): refractive index 2.11 (film, ellipsometry at 400 nm).", "Measured on LaScO3 (Pnma): refractive index 2.15 (film, ellipsometry at 400 nm)."], "structure": {"cell": {"a": 5.692, "c": 8.142}, "sites": [["La", "4b", 0, 0.5, 0.25], ["Sc", "4c", 0, 0, 0], ["O", "4a", 0, 0, 0.25], ["O", "8h", 0.1774, 0.6774, 0]], "relaxed_in": "r²SCAN", "starting_structure": "a calculated one from the Alexandria database"}, "ground_state": {"method": "r²SCAN", "program": "dft", "energy_above_hull_meV_per_atom": 49, "magnetic_order": "none"}, "notes_on_the_results": {"notes": ["Every transition is moved up by 0.94 eV, which makes the least direct gap 4.69 eV, as in HSE06. That is also its band gap.", "The transition across r²SCAN's least direct gap, at Γ, is forbidden or nearly so: its Kane energy 2|p|²/m is under 0.01 eV. The first transition at that point whose mean Kane energy is 1 eV or more lies 1.08 eV higher.", "Direct absorption that is under 1 per μm, but can still matter in a thick piece, begins at the least direct gap of 4.69 eV.", "Some polarisation reaches 1 per μm at 5.44 eV, and at 5.61 eV all of them do, a spread of 0.17 eV. By axis, it is first reached at 5.44 eV across c and 5.61 eV along c.", "Up to 12 eV, the mean ε₂, smoothed, has peaks of 6.0 at 6.4 eV, 7.2 at 8.3 eV and 7.3 at 9.5 eV.", "The onsets share the error of HSE06's gap. In our tests on crystals other than halides to which it gave 4 to 6 eV, HSE06 missed 14 measured band gaps by 0.4 eV on average, nearly always too narrow, and 28 edges of absorption by as much, either way.", "The remaining notes are on the crystal's structure and ground state.", "The crystal lies 49 meV per atom above another structure of this formula, a measured one (COD 1532823) in space group Pnma."]}, "run_times": {"this_property": ["HSE06 single point with band energies (10 atoms, 75 k-points, bands at 4 k-points): 17 s on 16 vCPUs (AMD EPYC).", "r²SCAN single point with independent-particle optics, 2 runs (10 atoms, 5×5×5 k-mesh): 10 s (1 k-point for the optics, 52 empty bands) and 2.1 min (64 empty bands) on 4 vCPUs (AMD EPYC).", "Together these used 14 vCPU-minutes."]}}